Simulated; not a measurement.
{"formula": "Pt9AuSn2", "space_group": "P4/mmm", "property": "orbital make-up of the electronic states", "method": {"name": "r²SCAN, with Löwdin's projections of the states", "program": "our DFT code", "known_error": "In our tests on 61 crystals, our DFT code and VASP agreed within 0.05 eV on a centre and 1 point on a share nine times in ten, but another choice of orbitals often changes a share by 10 to 60% of itself, and typically moves a centre by 0.1 eV, or by 0.3 for an early metal's d and 0.7 for a metal's p."}, "notes": ["Our DFT code projects the states on free atoms' orbitals, made orthogonal by Löwdin's method, and our own script averages over energy, so counts and shares are approximate.", "A shell's centre is the mean energy of the middle 80% of its filled states, over all its element's atoms, and its marks are the means around their 10% and 90% points. Its count includes its share of the bonds, so a formally empty shell has one too.", "Energies are from the Fermi level, and states are counted down to −12 eV, or −17 for Sn 5s and Sn 5p. A shell may have gaps between its marks, so its centre is a mean and needn't be a level. Weight in a distant band can pull a mark far out, and the centre too.", "Densities of states are of both spins, and are converged to about 5%, except beside narrow peaks and in dips. Those at the Fermi level are averaged over about 0.1 eV, so beside a steep edge they take in its tail.", "The rest of the states lies in shells that aren't named, such as most elements' outer s, or in no orbital, as between the atoms. Most metals' empty p shells aren't projected on, so their neighbours' counts and shares take in part of that weight.", "These states are calculated without spin–orbit coupling, which would split Au 5d, Pt 5d and Sn 5p."], "structure": {"cell": {"a": 3.996, "c": 12.125}, "sites": [["Pt", "1a", 0, 0, 0], ["Pt", "2e", 0, 0.5, 0.5], ["Pt", "2g", 0, 0, 0.3358], ["Pt", "4i", 0, 0.5, 0.1677], ["Au", "1c", 0.5, 0.5, 0], ["Sn", "2h", 0.5, 0.5, 0.3278]], "relaxed_in": "r²SCAN", "starting_structure": "a calculated one from the Alexandria database"}, "values": {"filled_shells": {"Pt 5d": {"electrons_per_atom": 9.0, "centre_eV": -3.2, "lower_mark_eV": -5.8, "upper_mark_eV": -0.9}, "Au 5d": {"electrons_per_atom": 9.7, "centre_eV": -4.18, "lower_mark_eV": -6.1, "upper_mark_eV": -1.2}, "Sn 5s": {"electrons_per_atom": 1.4, "centre_eV": -8.26, "lower_mark_eV": -10.6, "upper_mark_eV": -1.1}, "Sn 5p": {"electrons_per_atom": 2.5, "centre_eV": -5.24, "lower_mark_eV": -7.6, "upper_mark_eV": -1.9}}, "states_at_the_fermi_level_per_eV_per_atom": 0.81, "mean_states_per_eV_per_atom_in_ranges_from_the_fermi_level": {"−1.5 to 0 eV": 1.06, "−0.3 to 0 eV": 1.04, "0 to 0.3 eV": 0.61, "0 to 1.5 eV": 0.35}, "shares_at_the_fermi_level_percent": {"Pt 5d": 83, "Au 5d": 3, "Sn 5s": 3, "Sn 5p": 3, "the rest": 7}, "states_at_the_fermi_level_per_eV_per_atom_of_its_element": {"Pt 5d": 0.9, "Au 5d": 0.34, "Sn 5s": 0.16, "Sn 5p": 0.14}}, "ground_state": {"method": "r²SCAN", "program": "our DFT code", "energy_above_hull_meV_per_atom": 33, "magnetic_order": "none"}, "notes_on_the_results": {"notes": ["Within 1.5 eV of the Fermi level the density of states, per eV and atom and averaged over about 0.1 eV, is highest (1.38) at the lower end of that range. Within 1.5 eV of the Fermi level it is lowest (0.11) at +0.80 eV."]}, "run_times": {"this_property": ["Our DFT code, r²SCAN single point with density of states (12 atoms, 243 k-points, 1,734-point k-mesh for the density of states): 16 s on 16 vCPUs (AMD EPYC)."]}}